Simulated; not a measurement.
{"material": "amorphous SiO₂/largely crystalline HfO₂ with an oxide layer of Lu", "family": "dipole layers between amorphous silica and largely crystalline hafnia", "design": {"dopant": "Lu", "codopant": null, "share": 50}, "added_cations_1e14_per_cm2": {"Lu": 7.26}, "method": "Learned potentials made this structure. NEP89 quenched the two films, and PET-MAD relaxed them, and then, with every mass set to 25 u, melted the middle of the stack at 5000 K, held it at 3200 K for 4.5 ps, cooled it to 1400 K in 9 ps and then to 100 K, and relaxed it. r²SCAN at 500 eV (PAW, Γ point, dipole correction) then relaxed it for up to 12 steps, towards 0.12 eV/Å. Atoms tagged 0 stayed where the potentials put them, and those tagged 2 moved as one body. The undoped stacks' and crystalline oxides' values were calculated beforehand in the DFT code, with the same PAW files. A threshold shift is the vacuum step of a blank, which is the same stack with a layer of HfO₂, less this stack's.", "check_against_measurements": "This method missed its check: for six elements, differences between mean shifts were 0.32 V off, where 0.25 was allowed and predicting no change gives 0.44. That supports a large change's direction, and not its size. The other quantities are unchecked. No measured shift was compared for Lu.", "limits": "There is no silicon channel, gate metal or fixed charge, and the layer was put at the interface by hand. The potentials have no explicit long-range electrostatics. PET-MAD's energies favour large dipoles more than r²SCAN's do, so it probably exaggerates differences between layers. The slab's free faces can set its gap. The melt's height is fixed by an assumed volume for each oxide, which the added thickness mostly repeats.", "note": "This is one small glass. Its step scatters from glass to glass by 0.6 to 1.2 V, depending on the layer, so only the mean of many is a prediction. A state's shares are as the DFT code divides it among the atoms, and another division would give other shares.", "zero_of_the_shifts": "The blank only adds HfO₂ to HfO₂, which should shift nothing, yet its vacuum step lies 0.26 ± 0.05 V from that of the stack with no layer, for an unknown cause. So the zero of these shifts is unsure by about that much, and those from the blank were mostly more negative than the measured ones. This layer's mean shift is negative from the blank and positive from the stack with no layer, so the calculation doesn't show which way it moves a threshold.", "threshold_shift_of_all_cells_V": {"mean": -0.252, "standard_error": 0.076, "cells": 128, "mean_from_the_stack_with_no_layer": 0.013}, "r2SCAN": {"vacuum_step_hafnia_less_silica_eV": -1.322, "slab_gap_eV": 4.088, "highest_filled_state_shares": {"Si": 0.0, "O": 0.96, "Hf": 0.04, "Lu": 0.0}, "lowest_empty_state_shares": {"Si": 0.0, "O": 0.42, "Hf": 0.57, "Lu": 0.0}, "threshold_shift_V": -0.186, "largest_force_left_eV_per_angstrom": 0.088, "dopants": {"Lu": {"effective_coordination_number": 4.89, "oxygen_bond_angstrom": 2.183, "share_of_its_oxygens_on_Si": 0.62, "share_of_its_oxygens_on_Hf": 0.45}}, "Si_O_Si_bridges": 38, "oxygens_on_one_Si": 20, "O_O_bonds": 0}, "structure_from_the_learned_potentials": {"cell_angstrom": [10.5, 10.5, 29.0], "elements": "Si O O O O O O Si O Si O O Si O Si Si O O O O O O O Si O Si Si Si O Si O O Si O Si O O O Si Si O O O O O O Si Si O O O O O O Si Si O O O O O Si Si O O O O Si O Si O Si O Hf Hf O Hf Hf Hf O O Hf Hf O O Hf Hf O Hf O O O O O O O Hf O Hf Hf O O O Hf O O O O O O Hf O O Hf O O O Hf O O O Hf O O O Hf O Hf O O O O O O O Hf Hf O Hf Hf O O O O O O Lu O O O Lu Lu O Lu Lu O Lu O Lu O O Lu O O", "tags": "00010101010100010110011010101001110000010110100111100011001011001011111012222121222122121121212221111221221122111111122222211221112121211221211111111111111111111111", "positions_angstrom": [[4.192, 7.309, 6.241], [10.113, 2.678, 6.917], [5.676, 0.878, 5.119], [3.601, 5.734, 17.716], [7.445, 2.252, 6.624], [1.6, 7.716, 10.513], [2.158, 2.069, 6.395], [4.479, 6.317, 14.776], [2.629, 6.923, 6.013], [4.093, 0.709, 14.624], [1.363, 6.406, 8.341], [2.502, 5.254, 10.573], [7.486, 5.762, 8.575], [6.693, 7.176, 8.462], [5.198, 10.013, 5.938], [9.059, 0.212, 9.593], [8.448, 8.192, 6.374], [7.818, 5.242, 10.064], [6.741, 9.346, 12.391], [10.499, 6.681, 5.974], [5.989, 3.708, 5.251], [3.934, 3.265, 9.804], [9.653, 4.869, 14.661], [3.377, 1.341, 7.191], [0.138, 10.388, 9.623], [1.363, 6.176, 6.714], [10.076, 0.351, 14.199], [5.959, 2.256, 6.001], [3.037, 7.008, 15.093], [1.162, 3.162, 7.077], [6.44, 9.789, 6.959], [3.384, 1.504, 13.292], [1.349, 6.24, 9.98], [9.062, 3.932, 12.123], [8.837, 1.728, 7.222], [5.156, 6.067, 5.881], [8.263, 9.516, 8.777], [6.666, 4.734, 7.621], [5.213, 7.354, 9.079], [2.19, 0.931, 12.349], [4.788, 8.552, 5.335], [1.423, 6.875, 19.168], [4.882, 5.838, 9.652], [4.737, 2.256, 7.101], [8.435, 0.406, 11.047], [1.644, 3.34, 8.633], [6.424, 5.077, 6.027], [7.579, 0.258, 12.391], [6.286, 6.011, 18.592], [0.182, 9.751, 15.265], [1.964, 1.905, 11.034], [8.926, 6.031, 7.892], [8.643, 1.626, 8.829], [3.774, 10.405, 6.607], [5.229, 5.644, 17.453], [9.013, 5.291, 11.171], [4.245, 7.67, 7.838], [7.83, 5.786, 5.526], [4.833, 8.433, 10.204], [1.404, 4.589, 6.39], [0.771, 0.794, 13.146], [8.556, 4.817, 13.455], [8.938, 6.659, 6.381], [8.978, 0.225, 6.609], [8.077, 7.487, 15.806], [2.813, 1.052, 8.688], [10.407, 5.651, 10.463], [2.565, 2.458, 9.636], [5.447, 4.006, 17.457], [4.071, 4.748, 10.556], [5.232, 7.253, 13.669], [8.029, 9.513, 7.167], [10.175, 0.194, 17.565], [9.618, 1.714, 23.454], [4.37, 9.547, 22.354], [0.871, 8.108, 23.878], [6.118, 1.712, 23.455], [5.932, 3.327, 19.39], [9.618, 6.963, 23.453], [0.898, 9.406, 20.277], [2.62, 8.43, 22.061], [7.867, 9.55, 22.357], [2.619, 6.96, 23.45], [4.477, 4.452, 20.28], [0.865, 5.667, 23.82], [0.869, 4.296, 22.352], [9.699, 6.973, 19.905], [7.864, 5.67, 23.827], [2.629, 8.675, 19.439], [6.403, 1.601, 18.245], [7.87, 2.862, 23.881], [1.829, 2.023, 16.317], [6.119, 3.182, 22.065], [7.185, 4.402, 14.156], [7.87, 8.111, 23.881], [4.368, 8.108, 23.879], [7.867, 4.3, 22.355], [0.837, 4.462, 20.268], [6.022, 0.15, 19.623], [5.983, 7.454, 19.947], [2.738, 3.378, 18.716], [2.619, 3.18, 22.06], [4.366, 2.859, 23.879], [1.669, 0.089, 16.787], [7.864, 0.421, 23.829], [9.607, 0.461, 21.87], [0.568, 1.816, 19.903], [5.487, 6.507, 16.113], [0.871, 2.858, 23.878], [2.614, 0.456, 21.868], [1.927, 6.706, 16.677], [8.745, 1.713, 19.03], [7.799, 10.048, 16.162], [2.687, 5.31, 19.682], [1.629, 4.754, 16.32], [3.908, 7.093, 19.897], [9.355, 5.52, 18.67], [0.869, 9.546, 22.353], [9.617, 8.435, 22.065], [6.114, 0.46, 21.869], [0.865, 0.418, 23.822], [4.368, 4.298, 22.352], [2.615, 5.706, 21.868], [6.1, 8.903, 18.653], [7.778, 3.853, 20.16], [6.119, 6.96, 23.454], [6.113, 5.709, 21.867], [9.665, 3.481, 19.342], [10.498, 7.092, 16.493], [9.565, 1.64, 15.038], [4.369, 0.417, 23.825], [4.706, 1.828, 20.063], [6.12, 8.433, 22.066], [2.263, 8.635, 17.452], [9.606, 5.71, 21.868], [2.605, 1.802, 19.909], [9.746, 0.103, 19.648], [9.618, 3.184, 22.065], [2.619, 1.711, 23.452], [9.351, 8.846, 16.68], [4.368, 5.666, 23.824], [9.43, 8.557, 18.68], [7.858, 10.056, 20.298], [2.612, 0.312, 18.619], [4.731, 2.018, 15.327], [4.335, 9.591, 20.308], [0.283, 3.291, 15.611], [9.419, 3.445, 17.22], [5.105, 10.04, 14.171], [4.276, 4.701, 14.757], [3.431, 3.467, 16.527], [8.242, 1.479, 16.956], [2.946, 10.363, 15.341], [5.541, 3.259, 13.494], [4.704, 8.822, 12.281], [2.775, 10.03, 11.748], [1.989, 9.554, 9.822], [6.745, 1.54, 12.834], [6.859, 8.789, 14.6], [4.749, 4.436, 11.949], [8.566, 6.2, 12.494], [8.886, 5.69, 16.539], [7.876, 7.224, 20.467], [8.74, 10.216, 13.509]]}, "structure_after_r2SCAN": {"cell_angstrom": [10.5, 10.5, 29.0], "elements": "Si O O O O O O Si O Si O O Si O Si Si O O O O O O O Si O Si Si Si O Si O O Si O Si O O O Si Si O O O O O O Si Si O O O O O O Si Si O O O O O Si Si O O O O Si O Si O Si O Hf Hf O Hf Hf Hf O O Hf Hf O O Hf Hf O Hf O O O O O O O Hf O Hf Hf O O O Hf O O O O O O Hf O O Hf O O O Hf O O O Hf O O O Hf O Hf O O O O O O O Hf Hf O Hf Hf O O O O O O Lu O O O Lu Lu O Lu Lu O Lu O Lu O O Lu O O", "tags": "00010101010100010110011010101001110000010110100111100011001011001011111012222121222122121121212221111221221122111111122222211221112121211221211111111111111111111111", "positions_angstrom": [[4.192, 7.309, 6.241], [10.113, 2.678, 6.917], [5.676, 0.878, 5.119], [3.69, 6.245, 17.672], [7.445, 2.252, 6.624], [1.627, 7.725, 10.524], [2.158, 2.069, 6.395], [4.474, 6.628, 14.682], [2.629, 6.923, 6.013], [4.055, 0.982, 14.561], [1.363, 6.406, 8.341], [2.481, 5.245, 10.555], [7.486, 5.762, 8.575], [6.693, 7.176, 8.462], [5.198, 10.013, 5.938], [9.056, 0.22, 9.589], [8.448, 8.192, 6.374], [7.808, 5.238, 10.062], [6.76, 9.584, 12.445], [10.499, 6.681, 5.974], [5.989, 3.708, 5.251], [3.958, 3.276, 9.794], [9.68, 5.258, 14.62], [3.377, 1.341, 7.191], [0.132, 10.39, 9.597], [1.363, 6.176, 6.714], [10.095, 0.676, 14.188], [5.959, 2.256, 6.001], [3.048, 7.348, 15.007], [1.162, 3.162, 7.077], [6.44, 9.789, 6.959], [3.412, 1.699, 13.174], [1.348, 6.257, 9.977], [9.089, 4.082, 12.194], [8.837, 1.728, 7.222], [5.156, 6.067, 5.881], [8.263, 9.516, 8.777], [6.666, 4.734, 7.621], [5.213, 7.354, 9.079], [2.187, 1.072, 12.306], [4.788, 8.552, 5.335], [1.538, 7.37, 19.141], [4.857, 5.847, 9.615], [4.737, 2.256, 7.101], [8.467, 0.477, 11.044], [1.644, 3.34, 8.633], [6.424, 5.077, 6.027], [7.607, 0.481, 12.386], [6.41, 6.535, 18.433], [0.185, 10.103, 15.278], [1.917, 2.004, 10.992], [8.926, 6.031, 7.892], [8.643, 1.626, 8.829], [3.774, 10.405, 6.607], [5.304, 6.117, 17.359], [9.004, 5.369, 11.154], [4.245, 7.67, 7.838], [7.83, 5.786, 5.526], [4.857, 8.467, 10.185], [1.404, 4.589, 6.39], [0.778, 0.995, 13.102], [8.569, 5.06, 13.45], [8.938, 6.659, 6.381], [8.978, 0.225, 6.609], [8.091, 7.889, 15.871], [2.813, 1.052, 8.688], [10.397, 5.697, 10.443], [2.582, 2.481, 9.614], [5.518, 4.482, 17.401], [4.053, 4.771, 10.528], [5.225, 7.471, 13.528], [8.029, 9.513, 7.167], [10.227, 0.645, 17.527], [9.742, 2.248, 23.396], [4.494, 10.082, 22.295], [0.995, 8.643, 23.819], [6.243, 2.246, 23.396], [6.04, 3.816, 19.333], [9.742, 7.498, 23.395], [1.057, 9.958, 20.225], [2.744, 8.965, 22.002], [7.992, 10.084, 22.298], [2.743, 7.494, 23.392], [4.629, 4.991, 20.218], [0.99, 6.202, 23.761], [0.993, 4.831, 22.293], [9.844, 7.4, 19.865], [7.988, 6.204, 23.768], [2.758, 9.17, 19.379], [6.514, 2.087, 18.206], [7.994, 3.397, 23.822], [1.905, 2.432, 16.278], [6.243, 3.717, 22.006], [7.22, 4.631, 14.183], [7.994, 8.646, 23.822], [4.492, 8.643, 23.821], [7.991, 4.834, 22.296], [0.946, 4.98, 20.215], [6.128, 0.642, 19.586], [6.129, 7.878, 19.881], [2.876, 3.854, 18.702], [2.743, 3.714, 22.001], [4.491, 3.394, 23.82], [1.699, 0.508, 16.753], [7.988, 0.955, 23.77], [9.731, 0.995, 21.811], [0.692, 2.317, 19.826], [5.512, 6.927, 15.976], [0.995, 3.393, 23.82], [2.738, 0.99, 21.81], [1.977, 7.153, 16.629], [8.85, 2.187, 19.01], [7.841, 10.466, 16.166], [2.812, 5.809, 19.632], [1.694, 5.175, 16.343], [4.037, 7.606, 19.857], [9.482, 5.969, 18.618], [0.993, 10.081, 22.294], [9.742, 8.969, 22.007], [6.238, 0.994, 21.81], [0.99, 0.952, 23.763], [4.493, 4.832, 22.293], [2.74, 6.24, 21.809], [6.187, 9.387, 18.647], [7.887, 4.354, 20.097], [6.243, 7.495, 23.395], [6.237, 6.243, 21.809], [9.784, 3.939, 19.293], [10.543, 7.514, 16.456], [9.658, 2.022, 14.978], [4.493, 0.952, 23.766], [4.822, 2.339, 20.024], [6.244, 8.968, 22.007], [2.348, 9.078, 17.401], [9.73, 6.244, 21.81], [2.728, 2.241, 19.851], [9.856, 0.579, 19.61], [9.742, 3.719, 22.007], [2.743, 2.245, 23.393], [9.383, 9.251, 16.692], [4.492, 6.201, 23.765], [9.587, 9.019, 18.689], [7.97, 10.54, 20.247], [2.744, 0.795, 18.514], [4.683, 2.3, 15.27], [4.405, 10.157, 20.259], [0.376, 3.707, 15.548], [9.509, 3.866, 17.166], [5.072, 10.293, 14.192], [4.296, 5.015, 14.728], [3.492, 3.866, 16.511], [8.347, 1.905, 16.926], [2.845, 10.694, 15.226], [5.577, 3.481, 13.496], [4.742, 9.042, 12.219], [2.756, 10.154, 11.726], [1.983, 9.566, 9.814], [6.77, 1.781, 12.765], [6.847, 9.148, 14.676], [4.732, 4.538, 11.929], [8.534, 6.361, 12.402], [8.952, 6.093, 16.513], [8.012, 7.678, 20.412], [8.743, 10.531, 13.548]]}, "run_times": ["melt and quench of 2 cells with the learned potential PET-MAD, 64 runs (164 atoms): 2,737 to 4,659 s each on 4 vCPUs (AMD EPYC, Intel Xeon).", "r²SCAN relaxation, 128 runs (164 atoms): 130 to 1,307 s each on 16 vCPUs (AMD EPYC, Intel Xeon).", "HSE06 single point, 4 runs (164 atoms): 473 to 563 s each on 16 vCPUs (AMD EPYC)."]}